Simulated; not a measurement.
{"property": "how strain changes a point defect's energies", "host": "α-quartz", "formula": "SiO2", "defect": "Sn on a site of Si paired with an interstitial Li", "symbol": "Sn_Si–Li_i", "method": "Plane-wave PAW DFT, in a supercell of 144 sites with one k-point away from Γ, Gaussian smearing of 0.01 eV and no symmetry, at 0 K and without vibrations, dispersion or spin–orbit coupling. Each charge starts from its own lowest site, structure and spin, which a search of many sites, rebonded shapes and random moves had found in r²SCAN and HSE06, without strain and with an older build. HSE06 relaxed the atoms to 0.005 eV/Å without strain, and to 0.01 at each strain of the series. DD-r²SCAN and r²SCAN each moved the atoms again, without strain. Each method has its own lattice and elastic constants, and its cutoff's middle is 510 eV in HSE06, 570 eV in DD-r²SCAN and 570 eV in r²SCAN. DD-r²SCAN is a dielectric-dependent global hybrid on r²SCAN, whose 41.7% of exact exchange is the inverse of r²SCAN's optical permittivity. G₀W₀ gives only the slope of the host's gap, on r²SCAN's orbitals and lattice and among 4×4×2 k-points, and warned that its gap or screening isn't converged. Each relaxed cell was searched for lower electronic states, with an open shell's net spin held. A strained one starts from the unstrained structure and magnetic order, so another form may come lower under strain. Dipoles come from the stress less the perfect supercell's, averaged over the defect's own symmetry. Charged formation energies have Kumagai and Oba's correction, with r²SCAN's static permittivity and its slope in the strain. Their dipoles take the band edge's own slope, in place of the program's estimated offset.", "known_error": "Against measurements, and as a share of their mean size, HSE06 missed the volumes of 12 dopants in Si, Ge, GaAs and diamond by 20% on average, the pressure shifts of 16 levels in Si, Ge, GaAs and InP by 19%, and the traceless dipoles of 6 defects in Si and diamond by 26%, with every clear sign right. Most of those levels' shifts are largely the band's own. No other host was checked, and so no oxide or nitride.", "definitions": "Strain and stress are positive in tension. The conventional cell's a lies along x and its b in the plane of x and y, and tensors are listed as xx, yy, zz, yz, xz and xy. The elastic dipole is minus the formation energy's slope in the strain, with the atoms' chemical potentials fixed. The relaxation volume is that energy's slope in the pressure, where 1 Å³ is 6.24 meV/GPa. It's the crystal's change of volume at a fixed number of sites. An atom's listed neighbours are only its nearest, and may leave out bonds that are over about a tenth longer. A charged defect's values depend on where its electrons go, and have the Fermi level tied to the valence band's top unless they name the conduction band. Where a strain splits either edge, dipoles and slopes take its mean, while the series takes the highest valence state and the lowest conduction one. Under biaxial strain the crystal is a film on the named plane with a free face, and under uniaxial stress a bar along the named direction with free sides, both by linear elasticity. Slopes are for the printed orientation under each equivalent plane or direction. The series takes at each sign the one that lowers the energy most, as if the defect could turn. Each charge is oriented and turned by itself, so the difference of two charges' printed slopes needn't be a level's. The values hold only for the printed form and its copies under the host's symmetry. Any form on an unlike site or along an unlike bond wasn't strained, though it can lie close in energy and have slopes of the other sign.", "notes": ["In this host relaxation volumes, and the slopes that follow from them, can depend on the supercell's size. In r²SCAN a larger supercell changed 5 of 14 tested states' relaxation volumes in this host by 12 to 26%.", "A charged state's volume from the pressure series' energies is rough in this host. A level that involves a strongly relaxed state can depend on the cell. ", "By the search it can also take the charge -1, at which it wasn't strained.", "All the methods share a supercell and k-point that needn't have the host's symmetry. Where an unpaired electron has nearly equal orbitals to choose from, that can pick one or turn the dipole.", "At a biaxial strain of +2% in HSE06, the charge 0 may have changed its form, as an atom moved 0.48 Å."], "host_crystal": {"space_group": "P3_221", "a_b_c_Å": {"HSE06": [4.982, 4.982, 5.467], "DD-r²SCAN": [4.904, 4.904, 5.392], "r²SCAN": [4.919, 4.919, 5.416]}, "volume_per_atom_Å3": {"HSE06": 13.06, "DD-r²SCAN": 12.48, "r²SCAN": 12.61}, "bulk_modulus_GPa": {"HSE06": 32, "DD-r²SCAN": 36, "r²SCAN": 38}, "elastic_constants_in_HSE06_GPa": {"C11": 87, "C12": -3, "C13": 7, "C14": 20, "C24": -20, "C33": 94, "C44": 55, "C56": 20, "C66": 45}, "band_gap_eV": {"HSE06": 7.7, "DD-r²SCAN": 10.63, "r²SCAN": 6.61}, "gap_under_pressure_meV_per_GPa": {"HSE06": 105.0, "DD-r²SCAN": 129.0, "r²SCAN": 93.1, "G₀W₀": 77.2}, "dipole_to_add_per_unit_charge_for_the_conduction_band_in_HSE06_eV": [3.5, 3.5, 3.0, 0.0, 0.0, 0.0]}, "states": [{"charge": 1, "net_spin_μB": 0, "structure_in_HSE06": {"point_group_within_0.1_Å": "2", "in_words": "One Li lies between the sites, with 4 O at 1.96 to 1.97 Å and 1 Si at 2.59 Å. One Sn has 4 O at 1.88 to 1.95 Å, and lies 0.30 Å from a site of Si, which in the perfect crystal has 4 neighbours at a mean 1.61 Å. The host's other largest moves are O by 0.51 Å, O by 0.49 Å, O by 0.37 Å and O by 0.31 Å.", "nearest_atoms_Å": ["Li 1.41 0.04 -0.03", "Sn -1.42 0.02 -0.03", "O -2.52 -1.30 -0.79", "O -0.02 0.74 -1.17", "O -2.49 1.36 0.76", "O 2.94 1.07 0.67", "O 0.00 -0.70 1.10", "O 2.94 -0.99 -0.72", "Si 4.00 0.04 -0.03", "O -3.25 -2.00 -3.19", "O -3.19 2.09 3.15"]}, "Bader_charges_and_volumes_in_HSE06": "Li +0.90 e and 3.2 Å³; Sn +2.61 e and 12.7 Å³; the perfect host's O -1.68 e and 18.2 Å³; the perfect host's Si +3.35 e and 2.7 Å³", "elastic_dipole_eV": {"HSE06": [0.7, 7.4, 1.1, 1.6, 0.0, 0.1], "DD-r²SCAN": [0.7, 8.4, 1.8, 1.6, 0.0, 0.0], "r²SCAN": [1.2, 8.4, 2.4, 1.4, 0.0, 0.0]}, "relaxation_volume_Å3": {"HSE06": 16.1, "DD-r²SCAN": 16.6, "r²SCAN": 17.3}, "relaxation_volume_with_the_Fermi_level_at_the_conduction_band_Å3": {"HSE06": 32.9, "DD-r²SCAN": 37.3, "r²SCAN": 32.3}, "slopes_of_the_formation_energy": {"meV_per_%_of_biaxial_strain": {"(0 0 1)": {"HSE06": -80, "DD-r²SCAN": -88, "r²SCAN": -90}}, "meV_per_%_of_strain_under_uniaxial_stress": {"[1 0 0]": {"HSE06": 3, "DD-r²SCAN": 13, "r²SCAN": 9}, "[1 1 0]": {"HSE06": -59, "DD-r²SCAN": -63, "r²SCAN": -61}, "[0 1 0]": {"HSE06": -58, "DD-r²SCAN": -63, "r²SCAN": -61}}}}, {"charge": 0, "net_spin_μB": 1, "structure_in_HSE06": {"point_group_within_0.04_Å": "1", "in_words": "One Sn has 4 O at 1.97 to 2.10 Å, and lies 0.50 Å from a site of Si, which in the perfect crystal has 4 neighbours at a mean 1.61 Å. One Li lies between the sites, with 4 O at 1.83 to 2.03 Å and 1 Si at 2.62 Å. The host's other largest moves are O by 0.69 Å, O by 0.67 Å, O by 0.58 Å and O by 0.48 Å. The largest moments, in μB, are 0.48 on Sn, 0.14 on O, 0.12 on O and 0.11 on O.", "nearest_atoms_Å": ["Sn -1.46 -0.02 0.17", "Li 1.45 0.09 -0.11", "O 0.01 0.77 -1.08", "O 0.31 -0.64 1.13", "O 3.02 -0.94 -0.79", "O -2.40 -0.90 -1.32", "O -2.22 1.78 0.42", "O 3.02 1.12 0.64", "Si 4.07 0.08 -0.05", "O -3.13 -2.14 -3.41", "O -2.75 4.09 1.29"]}, "Bader_charges_and_volumes_in_HSE06": "Sn +2.02 e and 18.8 Å³; Li +0.90 e and 3.1 Å³", "elastic_dipole_eV": {"HSE06": [5.5, 10.9, 4.8, 2.3, 1.1, -1.5], "DD-r²SCAN": [6.2, 11.8, 5.6, 1.9, 1.8, -1.2], "r²SCAN": [5.9, 10.8, 6.6, 1.8, 2.6, -0.7]}, "relaxation_volume_Å3": {"HSE06": 36.1, "DD-r²SCAN": 35.9, "r²SCAN": 33.0}, "slopes_of_the_formation_energy": {"meV_per_%_of_biaxial_strain": {"(0 0 1)": {"HSE06": -156, "DD-r²SCAN": -172, "r²SCAN": -151}}, "meV_per_%_of_strain_under_uniaxial_stress": {"[1 0 0]": {"HSE06": -38, "DD-r²SCAN": -33, "r²SCAN": -28}, "[1 1 0]": {"HSE06": -76, "DD-r²SCAN": -75, "r²SCAN": -65}, "[0 1 0]": {"HSE06": -110, "DD-r²SCAN": -112, "r²SCAN": -96}}}}], "levels": [{"transition": "(+1/0)", "above_the_valence_band_eV": {"HSE06": 4.69, "DD-r²SCAN": 6.61, "r²SCAN": 3.83}, "growth_of_its_distance_from_the_valence_band_meV_per_GPa": {"HSE06": 125, "DD-r²SCAN": 120, "r²SCAN": 98}, "growth_of_its_distance_from_the_conduction_band_meV_per_GPa": {"HSE06": -20, "DD-r²SCAN": 9, "r²SCAN": -5}}], "agreement_of_the_methods": "Each of the defect's volumes and slopes has 3 methods. Of the 13 that aren't close to zero, they differ on the sign of 1 (the shift of (+1/0) from the conduction band), and their range is a median 14% of the largest size. They agree on the order of the charges' volumes.", "series_in_HSE06": {"hydrostatic_pressure": {"volume_change_%": [-1.5, 0.0, 1.5], "pressure_GPa": [0.52, 0.0, -0.45], "band_gap_eV": [7.754, 7.702, 7.649], "charge_+1": {"change_in_formation_energy_meV": [51, 0, -42], "the_same_at_the_conduction_band_meV": [103, 0, -95], "mean_distance_from_Li_to_its_4_nearest_O_Å": [1.96, 1.964, 1.969], "mean_distance_from_Sn_to_its_4_nearest_O_Å": [1.915, 1.916, 1.917]}, "charge_0": {"change_in_formation_energy_meV": [109, 0, -106], "mean_distance_from_Sn_to_its_4_nearest_O_Å": [2.032, 2.032, 2.032], "mean_distance_from_Li_to_its_4_nearest_O_Å": [1.926, 1.931, 1.933]}, "(+1/0)_above_the_valence_band_eV": [4.749, 4.691, 4.627]}, "biaxial_strain_on_(0 0 1)": {"strain_%": [-2.0, -1.0, 0.0, 1.0, 2.0], "stress_GPa": [-1.82, -0.88, 0.0, 0.78, 1.53], "volume_change_per_unit_strain": 1.85, "band_gap_eV": [7.834, 7.768, 7.702, 7.633, 7.55], "rise_of_the_valence_top_beyond_its_mean_slope_meV": [-1, -1, 0, 4, 21], "charge_+1": {"change_in_formation_energy_meV": [167, 81, 0, -74, -127], "the_same_at_the_conduction_band_meV": [298, 147, 0, -143, -279], "mean_distance_from_Li_to_its_4_nearest_O_Å": [1.951, 1.958, 1.964, 1.97, 1.974], "mean_distance_from_Sn_to_its_4_nearest_O_Å": [1.914, 1.915, 1.916, 1.917, 1.918]}, "charge_0": {"change_in_formation_energy_meV": [281, 146, 0, -170, -373], "mean_distance_from_Sn_to_its_4_nearest_O_Å": [2.033, 2.033, 2.032, 2.029, 2.028], "mean_distance_from_Li_to_its_4_nearest_O_Å": [1.921, 1.926, 1.931, 1.936, 1.946]}, "(+1/0)_above_the_valence_band_eV": [4.805, 4.755, 4.691, 4.594, 4.445]}, "uniaxial_stress_along_[1 0 0]_unless_another_is_named": {"strain_%": [-1.0, 0.0, 1.0], "stress_GPa": [-0.8, 0.0, 0.8], "volume_change_per_unit_strain": 0.89, "band_gap_eV": [7.733, 7.702, 7.657], "rise_of_the_valence_top_beyond_its_mean_slope_meV": [0, 0, 13], "charge_+1": {"direction": ["[1 0 0]", null, "[1 1 0]"], "change_in_formation_energy_meV": [-5, 0, -46], "the_same_at_the_conduction_band_meV": [26, 0, -92], "mean_distance_from_Li_to_its_4_nearest_O_Å": [1.96, 1.964, 1.967], "mean_distance_from_Sn_to_its_4_nearest_O_Å": [1.917, 1.916, 1.917]}, "charge_0": {"direction": ["[1 0 0]", null, "[0 1 0]"], "change_in_formation_energy_meV": [36, 0, -126], "mean_distance_from_Sn_to_its_4_nearest_O_Å": [2.033, 2.032, 2.029], "mean_distance_from_Li_to_its_4_nearest_O_Å": [1.928, 1.931, 1.936]}, "(+1/0)_above_the_valence_band_eV": [4.732, 4.691, 4.611]}}, "run_times": ["HSE06 relaxation and search for lower states of the perfect supercell, in the DFT code (144 atoms): 24 s on one H200.", "HSE06 relaxation and search for lower states, in the DFT code, 2 runs (145 atoms): 25 to 37 s each on one H100.", "HSE06 relaxations and searches for lower states under strain of the perfect supercell, in the DFT code, 2 runs (144 atoms): 36 to 37 s each on one H100.", "HSE06 relaxations and searches for lower states under strain of the perfect supercell, in the DFT code, 3 runs (144 atoms): 38 to 68 s each on one H200.", "HSE06 relaxations and searches for lower states under strain, in the DFT code, 2 runs (145 atoms): 165 to 178 s each on one H100.", "DD-r²SCAN relaxation and search for lower states of the perfect supercell, in the DFT code (144 atoms): 47 s on one H200.", "DD-r²SCAN relaxation and search for lower states, in the DFT code, 2 runs (145 atoms): 37 to 52 s each on one H100.", "r²SCAN relaxation and search for lower states of the perfect supercell, in the DFT code (144 atoms): 97 s on 8 vCPUs (AMD EPYC).", "r²SCAN relaxation and search for lower states, in the DFT code, 2 runs (145 atoms): 155 to 459 s each on 8 vCPUs (AMD EPYC 9755)."]}